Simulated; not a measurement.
{"formula": "ScCrAl5", "space_group": "P4/mmm", "property": "plasma frequency and Fermi velocity", "method": {"name": "r²SCAN", "program": "The DFT code and BoltzTraP2 26.3.1", "known_error": "In our tests on 28 metals, its plasma frequencies missed the measured ones by 13% in the median and were mostly too high, most of all in the magnets Fe and FeSn, at 1.7 and 2.6 times the measured."}, "notes": ["BoltzTraP2 interpolated the bands from 1397 irreducible k-points. The sums over the Fermi surface are at 300 K, without spin–orbit coupling. The plasma frequency is Drude's, unscreened. All electrons are taken to have one mean free path λ, which isn't calculated. Correlations that make electrons heavier are left out.", "These are the figures of the magnetic order that is given, and can change much with that order.", "The remaining notes are on the crystal's structure and ground state.", "r²SCAN puts the magnetic metals Cr, Fe and Co too low in energy beside many of their compounds, so one that has been made can seem unstable, most of all where that element is among its competing phases.", "r²SCAN can give a metal moments that are too large, or that the real one lacks, and can choose the wrong order."], "caution": "The crystal's structure or ground state is in some doubt; see the notes after the results.", "structure": {"cell": {"a": 4.289, "c": 6.613}, "sites": [["Sc", "1a", 0, 0, 0], ["Cr", "1b", 0, 0, 0.5], ["Al", "1c", 0.5, 0.5, 0], ["Al", "4i", 0, 0.5, 0.2919]], "relaxed_in": "r²SCAN", "starting_structure": "a calculated one from the Alexandria database"}, "values": {"plasma_frequency_eV": 3.42, "rms_fermi_velocity_1e5_m_per_s": 4.54, "resistivity_times_mean_free_path_1e-16_ohm_m2": 21.2, "lowest_plasma_frequency_eV": 1.92, "highest_plasma_frequency_eV": 3.96, "resistivity_times_mean_free_path_along_best_axis_1e-16_ohm_m2": 16.3, "resistivity_times_mean_free_path_along_worst_axis_1e-16_ohm_m2": 54.5}, "ground_state": {"method": "r²SCAN", "program": "dft", "energy_above_hull_meV_per_atom": 109, "magnetic_order": "antiferromagnetic"}, "notes_on_the_results": {"notes": ["The plasma frequency is 3.96 eV in the ab plane and 1.92 along c, with a root mean square of 3.42. On their own k-mesh, these sums have 0.38 states per eV and atom at the Fermi level.", "The resistivity times λ is 16.3 × 10⁻¹⁶ Ω m² in the ab plane and 54.5 along c, with a harmonic mean of 21.2.", "The remaining notes are on the crystal's structure and ground state.", "Against the structure on which the magnetic orders were first compared, the lowest one's relaxation strains the crystal by up to 2.3%."]}, "run_times": {"this_property": ["r²SCAN single point with band energies, 10 runs (14 atoms, 392 k-points, spin-polarised): from 16 s (bands at 45 k-points) to 70 s (bands at 699 k-points) on 16 vCPUs, summing to 6.2 min.", "BoltzTraP2, band interpolation and Boltzmann transport, 5 runs (14 atoms, 10 bands): from 4 s (45 irreducible k-points) to 21 s (1,397 irreducible k-points) on 4 vCPUs (AMD EPYC), summing to 41 s.", "Together these used 1.7 vCPU-hours."]}}